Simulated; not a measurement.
{"formula": "YCuHfS4", "space_group": "Imma", "property": "refractive index and optical absorption", "method": {"name": "r²SCAN by independent particles, moved to HSE06's gap, without excitons, local fields, phonons or spin–orbit coupling", "program": "dft", "known_error": "In our tests on 54 crystals with direct gaps over 1.2 eV, it missed the refractive index measured below the gap by 3% on average, while Abbe numbers were about a quarter too high, and absorption near the edge was often only half the measured."}, "notes": ["The onsets share the error of HSE06's gap. In our tests on nine compounds of Cu with an early transition metal, HSE06 was usually too wide, by 0.3 eV on average, and in two such oxides of Ag it was within 0.25.", "The remaining notes are on the crystal's structure and ground state.", "r²SCAN puts Cu's and Ag's filled d levels too high, so such a compound's gap is typically 0.6 to 1.1 eV too narrow, and can close."], "caution": "Some of these results are doubtful; see the notes after them.", "structure": {"cell": {"a": 7.431, "b": 7.594, "c": 10.681}, "sites": [["Y", "4a", 0, 0, 0], ["Cu", "4e", 0, 0.25, 0.6212], ["Hf", "4c", 0.25, 0.25, 0.25], ["S", "8h", 0, 0.0138, 0.2552], ["S", "8i", 0.244, 0.25, 0.4873]], "relaxed_in": "r²SCAN", "starting_structure": "a calculated one from the Alexandria database"}, "values": {"refractive_index_at_long_wavelengths": 2.83, "electronic_permittivity": 8.0, "refractive_index_at_589_nm": 3.14, "refractive_index_at_589_nm_by_polarisation": {"along a": 3.11, "along b": 3.16, "along c": 3.14}, "birefringence_at_long_wavelengths": 0.046, "birefringence_at_589_nm": 0.049, "abbe_number": null, "onset_of_direct_absorption_at_1_per_μm_eV": 1.13, "onset_above_band_gap_eV": 0.14, "onset_of_direct_absorption_at_10_per_μm_eV": 2.57, "direct_absorption_at_589_nm_per_μm": 5.2, "efficiency_of_an_ideal_solar_cell_0.5_μm_thick_by_direct_absorption_percent": 27.7}, "ground_state": {"method": "r²SCAN", "program": "dft", "energy_above_hull_meV_per_atom": 10, "magnetic_order": "none"}, "notes_on_the_results": {"notes": ["Every transition is moved up by 0.72 eV, which makes the least direct gap 0.99 eV, as in HSE06. That is also its band gap.", "The transition across r²SCAN's least direct gap, at Γ, is weak: its Kane energy 2|p|²/m is 0.18 eV, as a mean over polarisations (0.53 along a, 0.00 along b and 0.00 along c). The first transition at that point whose mean Kane energy is 1 eV or more lies 1.78 eV higher.", "Some polarisation reaches 1 per μm at 1.01 eV, and at 1.19 eV all of them do, a spread of 0.17 eV. By axis, it is first reached at 1.01 eV along a, 1.19 eV along b and 1.12 eV along c.", "Up to 8 eV, the mean ε₂, smoothed, has a peak of 10 at 3.4 eV.", "Light of 589 nm lies above the direct gap, so the index there is the real part of a complex one, which we haven't tested and which can change fast with the wavelength. The mean index rises by 0.2397 from 656 to 486 nm, for an Abbe number of 8.9, which doesn't count, since the crystal absorbs at or near those wavelengths.", "Sunlight (AM1.5G) offers 48.8 mA/cm² above the band gap of 0.99 eV, of which a film 500 nm thick on a mirror, with no reflection at its front, absorbs 43.1. With only the radiative loss of a perfect absorber with that gap, a film's efficiency would be 27.7%. That is as uncertain as the absorption near the edge.", "The shift exceeds the gap that it corrects, so the strength of the absorption near the edge is uncertain."]}, "run_times": {"this_property": ["HSE06 single point with band energies, 2 runs (14 atoms, 48 k-points): 32 s (bands at 1 k-point) and 43 s (bands at 4 k-points) on 16 vCPUs (AMD EPYC).", "HSE06 single point (14 atoms, 48 k-points): 72 s on 16 vCPUs (AMD EPYC).", "r²SCAN single point with independent-particle optics, 2 runs (14 atoms, 5×5×5 k-mesh): 42 s (1 k-point for the optics, 38 empty bands) and 13 min (78 empty bands) on 4 vCPUs (AMD EPYC).", "Together these used 96 vCPU-minutes."]}}